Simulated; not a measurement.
{"formula": "PbZr3O8", "space_group": "I-42m", "property": "surface energy and band edges", "of": {"face": "(1 1 2)", "terminations": ["2 O, with 2 O at 0.32 Å and PbZr3 at 0.91 Å beneath it as cut", "2 O, with O at 0.26 Å beneath it as cut"]}, "method": {"name": "r²SCAN on a slab, with HSE06 for the band edges that are marked so", "program": "dft", "known_error": "In our tests on ten faces, ionisation energies were on average 0.4 eV off in HSE06 and 0.8 in r²SCAN, and up to 1.1 and 1.7 too low (MgO), and seven faces' affinities 0.3 and 0.4 eV off on average, and up to 0.9 and 1.2; the surface energy is untested."}, "notes": ["The band edges are the crystal's own, and leave out the face's states in the gap, which either side may hold.", "The cut breaks 12.8 Zr–O (2.08 to 2.43 Å) and 4.3 Pb–O (2.08 to 2.59 Å) bonds per nm², for the two new faces together.", "The slab's two sides differ, so its energy and stress are their means, and any pair of numbers is in the order of the terminations.", "The slab is bare and stoichiometric. A learned potential (PET-OMat) chose its cut and starting positions, from which r²SCAN relaxed it, with its middle held. A reconstruction may have been missed.", "The remaining notes are on the crystal's structure and ground state.", "The gap in r²SCAN is typically 20 to 30% too narrow, by our tests."], "values": {"mean_surface_energy_J_per_m2": 1.15, "ionisation_energy_eV": [7.35, 7.23], "electron_affinity_eV": [4.68, 4.56], "ionisation_energy_hse06_eV": [7.93, 7.82], "electron_affinity_hse06_eV": [4.34, 4.23], "filled_surface_states_above_valence_top_eV": 0.36, "empty_surface_states_below_conduction_bottom_eV": 0.66, "mean_tensile_surface_stress_averaged_over_directions_N_per_m": 4.3, "outer_atoms_move_out_from_slab_middle_A": [{"O": -0.06}, {"O": -0.06}]}, "structure": {"cell": {"a": 5.143, "c": 10.653}, "sites": [["Pb", "2a", 0, 0, 0], ["Zr", "2b", 0, 0, 0.5], ["Zr", "4d", 0, 0.5, 0.25], ["O", "8i", 0.2284, 0.2284, 0.3429], ["O", "8i", 0.2474, 0.2474, 0.0982]], "relaxed_in": "r²SCAN", "starting_structure": "a guess, made by putting other elements into another crystal's structure, and relaxing or resizing it with learned potentials", "slab": {"atoms": 72, "thickness_A": 18.0, "surface_cell": {"a": 6.45, "b": 7.27, "gamma": 90.0}}}, "ground_state": {"method": "r²SCAN", "program": "dft", "energy_above_hull_meV_per_atom": 45, "magnetic_order": "none"}, "notes_on_the_results": {"notes": ["The values leave out spin–orbit coupling, which takes the crystal's gap from 2.67 to 2.69 eV, and can move both band edges."]}, "run_times": {"this_property": ["The learned potential PET-OMat, first guess at the structure, which DFT may not use (12 atoms): 14 s on 4 vCPUs (AMD EPYC).", "The learned potential PET-OMat, screening and relaxations of candidate slabs, 3 runs (at most 128 atoms): from 1.9 min (1 face) to 4.8 min (12 faces) on 16 vCPUs (Intel Xeon), summing to 9.3 min.", "r²SCAN single point, 8 runs: from 8 s (12 atoms, 80 k-points) to 37 s (36 atoms, 16 k-points, cell with vacuum) on 4 vCPUs (AMD EPYC), summing to 2.6 min.", "r²SCAN single point, 7 runs (cell with vacuum): from 11 s (60 atoms, 4 k-points) to 43 s (96 atoms, 9 k-points) on 16 vCPUs (AMD EPYC), summing to 3.1 min.", "r²SCAN relaxation in a fixed cell, 6 runs (cell with vacuum): from 13 s (24 atoms, 16 k-points, 6 steps) to 86 s (96 atoms, 9 k-points, 7 steps) on 16 vCPUs (AMD EPYC), summing to 3.9 min.", "r²SCAN single point with band energies, 3 runs (cell with vacuum): from 13 s (36 atoms, 16 k-points, bands at 24 k-points) to 1.9 min (96 atoms, 9 k-points, bands at 15 k-points) on 16 vCPUs (AMD EPYC), summing to 3.1 min.", "r²SCAN single point with band energies (12 atoms, 75 k-points, bands at 1 k-point): 6 s on 4 vCPUs (AMD EPYC).", "HSE06 single point with band energies (12 atoms, 75 k-points, bands at 1 k-point): 12 s on 16 vCPUs (AMD EPYC).", "HSE06 single point, 3 runs (cell with vacuum): from 24 s (24 atoms, 9 k-points) to 63 s (60 atoms, 4 k-points) on 16 vCPUs (AMD EPYC), summing to 2.1 min.", "Together these used 6.0 vCPU-hours.", "These runs were for 3 cuts of its faces together."]}}